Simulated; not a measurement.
{"material": "amorphous Zr₁O₁.₄₅N₀.₃₆ on 4H-SiC", "family": "amorphous insulators on GaN and silicon carbide", "design": {"channel": "4H-SiC", "host": "Zr", "guest": null, "share": 0.5, "nitrogen": 0.2}, "what": "one cell of amorphous Zr₁O₁.₄₅N₀.₃₆", "formula": "Zr36N14O51", "method": "Quenched from the melt with the learned potential PET-MAD, which also gave the vibrations, and relaxed with its cell in r²SCAN (our DFT code). The gap with vibrations is from one snapshot, so its difference from the gap at rest is noisy. A gap is at Γ. It passes over one filled level for every 20 anions, and up to as many empty ones that are spread over fewer than ten atoms. The optical permittivity is from r²SCAN in VASP.", "check_against_measurements": {"summary": "Barriers for holes were compared with 18 photoemission values from three groups, mostly of simple oxides on GaN. A change of insulator within one group's values was 0.63 eV off, against 1.03 eV for predicting no change, but among the metal oxides alone it was hardly better than predicting no change. Barriers for electrons failed the same check (1.6 eV off, no better than no change), and oxynitrides, the interface's own dipole and the other properties are unchecked.", "properties": {"barrier for holes": {"bar": "missed, with an error in a change of 0.63 eV, where 0.5 was allowed and predicting no change gives 1.03", "least_change_taken_as_resolved": "0.65 eV"}}, "failed": {"barrier for electrons": "an error in a change of 1.63 eV, against a bar of 0.50 and 1.60 for predicting no change"}}, "known_limit": "Against 12 measured cases on GaN and SiC, ten of this method's conduction edges were within about 0.8 eV, as often high as low. MgO's was about 3 eV too low, and that of an oxide of Al and Ti 1.5 eV too high. So a change in the barrier for electrons between insulators was no better than predicting none.", "caveats": ["By our own rule, a cell is partly crystallised if its cations' strongest Bragg peak is over half a perfect crystal's. Glassy ones have 0.15 to 0.4 of it, and some lie between.", "The hybrid's gaps of these glasses can miss those of real films by about 2 eV either way. Silica's is 9.9 eV against a measured 8.9 (Afanas'ev and Stesmans, 2000), and MgO's barriers on GaN are 2.3 eV for holes and 0.1 for electrons, against a measured 1.2 and 2.8 (Supardan and colleagues, 2019)."], "quench_ps": 13.8, "partly_crystallised": false, "density_g_cm3": 5.291, "optical_permittivity_zz": 5.249, "gap_ev": {"r2scan": 3.283, "hse06": 4.108, "dielectric_dependent_pbe0": 4.383, "dielectric_dependent_pbe0_with_vibrations": 4.089}, "cations": {"Zr": {"anions_around": 6.25, "median_bond_angstrom": 2.136}}, "largest_force_left_ev_angstrom": 0.038, "structure_from_learned_potential": {"lattice_angstrom": [[11.079, 0.0, 0.0], [0.0, 11.079, 0.0], [0.0, 0.0, 11.079]], "sites_fractional": [["O", 0.3307, 0.5283, 0.6319], ["O", 0.5318, 0.8386, 0.6991], ["O", 0.1675, 0.1211, 0.5103], ["O", 0.1843, 0.0818, 0.2257], ["Zr", 0.3188, 0.0053, 0.0936], ["N", 0.7249, 0.3425, 0.2286], ["O", 0.6562, 0.6563, 0.3472], ["O", 0.7062, 0.5606, 0.8315], ["N", 0.639, 0.0933, 0.627], ["Zr", 0.3884, 0.2562, 0.9592], ["Zr", 0.3063, 0.0633, 0.3826], ["O", 0.0429, 0.2706, 0.6974], ["O", 0.9604, 0.9169, 0.4538], ["Zr", 0.9177, 0.9328, 0.8366], ["O", 0.7054, 0.1183, 0.3811], ["O", 0.2169, 0.6091, 0.983], ["Zr", 0.3009, 0.7624, 0.3148], ["O", 0.0928, 0.7829, 0.6743], ["O", 0.3976, 0.7347, 0.4614], ["O", 0.7335, 0.8536, 0.5037], ["Zr", 0.1978, 0.8471, 0.8208], ["Zr", 0.6118, 0.4501, 0.9546], ["O", 0.2261, 0.1447, 0.9986], ["Zr", 0.4051, 0.6986, 0.973], ["O", 0.1486, 0.7993, 0.1919], ["Zr", 0.6543, 0.4702, 0.3449], ["Zr", 0.2644, 0.4972, 0.8093], ["Zr", 0.9673, 0.6431, 0.6484], ["N", 0.5772, 0.7521, 0.9892], ["O", 0.9095, 0.1635, 0.4811], ["Zr", 0.6475, 0.2003, 0.7904], ["N", 0.2738, 0.3157, 0.8152], ["N", 0.6416, 0.2628, 0.9722], ["Zr", 0.586, 0.708, 0.1797], ["Zr", 0.0788, 0.6837, 0.0631], ["O", 0.3206, 0.6996, 0.7942], ["Zr", 0.7943, 0.941, 0.1608], ["Zr", 0.5776, 0.2132, 0.1668], ["Zr", 0.3264, 0.429, 0.4667], ["Zr", 0.4598, 0.0042, 0.6791], ["O", 0.3723, 0.9326, 0.2547], ["Zr", 0.8274, 0.2195, 0.0041], ["N", 0.8365, 0.7689, 0.7718], ["O", 0.793, 0.305, 0.7485], ["Zr", 0.5592, 0.201, 0.4776], ["Zr", 0.6936, 0.7581, 0.6539], ["Zr", 0.8503, 0.2174, 0.3046], ["Zr", 0.3365, 0.4735, 0.1885], ["N", 0.1995, 0.9058, 0.4172], ["O", 0.9522, 0.2845, 0.1493], ["O", 0.8397, 0.4034, 0.9653], ["O", 0.6512, 0.8724, 0.2253], ["N", 0.1057, 0.0067, 0.7824], ["O", 0.8953, 0.4709, 0.652], ["O", 0.5712, 0.6124, 0.6369], ["O", 0.4779, 0.3676, 0.1003], ["N", 0.6886, 0.5641, 0.0979], ["N", 0.657, 0.3695, 0.4976], ["O", 0.9735, 0.3464, 0.3723], ["O", 0.0049, 0.2466, 0.9238], ["Zr", 0.1425, 0.1812, 0.8305], ["Zr", 0.8354, 0.7185, 0.3962], ["O", 0.8082, 0.0877, 0.8774], ["O", 0.4628, 0.4632, 0.3329], ["Zr", 0.0577, 0.5163, 0.3642], ["N", 0.231, 0.3449, 0.2945], ["O", 0.9338, 0.0532, 0.2394], ["O", 0.4348, 0.5161, 0.9158], ["O", 0.1441, 0.4285, 0.5125], ["O", 0.0478, 0.532, 0.1762], ["O", 0.8217, 0.8755, 0.9981], ["O", 0.9101, 0.9882, 0.6621], ["O", 0.5743, 0.3672, 0.7633], ["O", 0.8521, 0.5466, 0.3149], ["O", 0.464, 0.1285, 0.8115], ["O", 0.0525, 0.8202, 0.9335], ["O", 0.9096, 0.6288, 0.0201], ["O", 0.2992, 0.9141, 0.6716], ["O", 0.3158, 0.8718, 0.9663], ["Zr", 0.7005, 0.4573, 0.6559], ["Zr", 0.0581, 0.2654, 0.5196], ["O", 0.3965, 0.2826, 0.5236], ["N", 0.0014, 0.6587, 0.4683], ["O", 0.238, 0.582, 0.3335], ["N", 0.4017, 0.669, 0.1646], ["Zr", 0.8611, 0.4822, 0.1377], ["O", 0.7432, 0.1191, 0.1388], ["Zr", 0.9487, 0.3913, 0.8062], ["Zr", 0.7901, 0.0293, 0.5306], ["Zr", 0.0961, 0.9468, 0.5809], ["Zr", 0.054, 0.9253, 0.2963], ["N", 0.4532, 0.1135, 0.0669], ["O", 0.0774, 0.5311, 0.7818], ["O", 0.436, 0.0435, 0.5064], ["O", 0.4712, 0.1765, 0.3135], ["Zr", 0.4128, 0.6976, 0.6321], ["O", 0.9051, 0.8106, 0.2437], ["O", 0.2504, 0.3675, 0.0577], ["Zr", 0.7538, 0.7004, 0.9449], ["Zr", 0.1443, 0.261, 0.1599], ["O", 0.7867, 0.6314, 0.5642]]}, "structure_after_r2scan": {"lattice_angstrom": [[11.037, 0.053, 0.245], [0.053, 10.809, -0.209], [0.245, -0.209, 11.313]], "sites_fractional": [["O", 0.3252, 0.5286, 0.6272], ["O", 0.5354, 0.84, 0.6964], ["O", 0.1537, 0.1315, 0.5098], ["O", 0.1803, 0.0909, 0.2379], ["Zr", 0.3093, 0.0089, 0.0968], ["N", 0.7166, 0.3441, 0.2357], ["O", 0.6617, 0.6627, 0.3422], ["O", 0.7254, 0.5566, 0.8233], ["N", 0.6332, 0.0906, 0.6236], ["Zr", 0.3829, 0.2725, 0.9655], ["Zr", 0.308, 0.09, 0.3881], ["O", 0.0589, 0.2688, 0.7049], ["O", 0.9604, 0.9316, 0.4554], ["Zr", 0.921, 0.9326, 0.8346], ["O", 0.7141, 0.0992, 0.3834], ["O", 0.2108, 0.613, 0.9692], ["Zr", 0.3046, 0.7756, 0.3207], ["O", 0.0901, 0.7771, 0.6771], ["O", 0.4019, 0.7283, 0.4552], ["O", 0.7426, 0.8469, 0.5197], ["Zr", 0.2008, 0.8394, 0.821], ["Zr", 0.6158, 0.4532, 0.9514], ["O", 0.2075, 0.1457, 0.009], ["Zr", 0.4073, 0.6954, 0.972], ["O", 0.1517, 0.8094, 0.1914], ["Zr", 0.6512, 0.4732, 0.3569], ["Zr", 0.2575, 0.5016, 0.803], ["Zr", 0.9734, 0.6305, 0.6382], ["N", 0.5811, 0.7393, 0.9856], ["O", 0.8887, 0.1916, 0.4882], ["Zr", 0.6436, 0.1902, 0.793], ["N", 0.2724, 0.3194, 0.8271], ["N", 0.6362, 0.2626, 0.9715], ["Zr", 0.5855, 0.7052, 0.1786], ["Zr", 0.0796, 0.6907, 0.0648], ["O", 0.3325, 0.6929, 0.7953], ["Zr", 0.796, 0.9415, 0.1676], ["Zr", 0.5705, 0.2173, 0.161], ["Zr", 0.3225, 0.4276, 0.4624], ["Zr", 0.4565, 0.0038, 0.6731], ["O", 0.3696, 0.944, 0.2524], ["Zr", 0.821, 0.2153, 0.0008], ["N", 0.8419, 0.7698, 0.7727], ["O", 0.7929, 0.2947, 0.7422], ["Zr", 0.5639, 0.1881, 0.4728], ["Zr", 0.6959, 0.7487, 0.6641], ["Zr", 0.8448, 0.2211, 0.3045], ["Zr", 0.3409, 0.4792, 0.1949], ["N", 0.2001, 0.9132, 0.4182], ["O", 0.9394, 0.289, 0.1393], ["O", 0.8313, 0.4014, 0.9642], ["O", 0.6439, 0.875, 0.2148], ["N", 0.1189, 0.003, 0.776], ["O", 0.9091, 0.4437, 0.6302], ["O", 0.5717, 0.6062, 0.6384], ["O", 0.4822, 0.3782, 0.1054], ["N", 0.6972, 0.5675, 0.0939], ["N", 0.6512, 0.3614, 0.4983], ["O", 0.0052, 0.3242, 0.3449], ["O", 0.9887, 0.2367, 0.9128], ["Zr", 0.1461, 0.1791, 0.8398], ["Zr", 0.8364, 0.7199, 0.3995], ["O", 0.794, 0.0793, 0.8728], ["O", 0.4644, 0.4718, 0.3384], ["Zr", 0.0617, 0.5179, 0.3576], ["N", 0.2434, 0.348, 0.3042], ["O", 0.9351, 0.0603, 0.2375], ["O", 0.4321, 0.5037, 0.9208], ["O", 0.1332, 0.442, 0.5109], ["O", 0.0532, 0.5316, 0.1729], ["O", 0.8246, 0.8782, 0.0024], ["O", 0.9191, 0.9988, 0.6659], ["O", 0.5789, 0.3656, 0.7685], ["O", 0.8593, 0.5372, 0.3184], ["O", 0.4597, 0.126, 0.8119], ["O", 0.0537, 0.8272, 0.9364], ["O", 0.9169, 0.6264, 0.0215], ["O", 0.3072, 0.8871, 0.6625], ["O", 0.3138, 0.8716, 0.9656], ["Zr", 0.7038, 0.4464, 0.6534], ["Zr", 0.0406, 0.2795, 0.5311], ["O", 0.3819, 0.2677, 0.5043], ["N", 0.0029, 0.6667, 0.4647], ["O", 0.2351, 0.5925, 0.3305], ["N", 0.4008, 0.6703, 0.1601], ["Zr", 0.8648, 0.4813, 0.1364], ["O", 0.7392, 0.1195, 0.1385], ["Zr", 0.9413, 0.3846, 0.8012], ["Zr", 0.8007, 0.0317, 0.5373], ["Zr", 0.1009, 0.9432, 0.5832], ["Zr", 0.0575, 0.9366, 0.3013], ["N", 0.4386, 0.1268, 0.0677], ["O", 0.0703, 0.5279, 0.7766], ["O", 0.4308, 0.0379, 0.5039], ["O", 0.4806, 0.1677, 0.3119], ["Zr", 0.4126, 0.7008, 0.6253], ["O", 0.9042, 0.813, 0.2513], ["O", 0.2478, 0.3713, 0.0755], ["Zr", 0.7649, 0.6993, 0.9451], ["Zr", 0.1347, 0.269, 0.182], ["O", 0.7909, 0.6173, 0.5665]]}, "run_times": ["r²SCAN and HSE06 on the channel's crystal in our DFT code (8 atoms): 8 s on 16 vCPUs (Intel Xeon).", "melt, quench and vibrations of the glass with PET-MAD, 6 runs (101 atoms): 2,112 to 2,162 s each on 4 vCPUs (AMD EPYC).", "r²SCAN relaxation of the glass in our DFT code, 6 runs (101 atoms): 88 to 740 s each on 16 vCPUs (AMD EPYC).", "levels of the glass in our DFT code, once with HSE06 and twice with dielectric-dependent PBE0, 6 runs (101 atoms): 194 to 850 s each on 16 vCPUs (AMD EPYC, Intel Xeon).", "melt and quench of the insulator on the channel with PET-MAD, 10 runs (275 atoms): 688 to 2,676 s each on 16 vCPUs (AMD EPYC, Intel Xeon).", "r²SCAN relaxation of the stack in our DFT code, 10 runs (371 atoms): 179 to 554 s each on 16 vCPUs (AMD EPYC, Intel Xeon)."]}